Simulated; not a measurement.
{"material": "amorphous Al₇₈Hf₁₂Sr₁₀ oxide", "nominal_atomic_percent": {"Al": 31.08, "Hf": 4.78, "O": 60.16, "Sr": 3.98}, "how_its_cells_were_made": "The learned potential PET-MAD-S 1.6 cooled 6 melts of about 103 atoms (starting temperature 3000 to 3500 K) at 66 to 77 K/ps, with its pressure corrected to DFT's, to 45% of their starting temperature, and then to 300 K in a few ps. VASP, in r²SCAN+rVV10 without spin, then relaxed each glass's atoms and volume at 0 K. Springs kept the hot anions from pairing. So fast a quench leaves more disorder than a real glass has, and the composition may really crystallise or unmix.", "cell": "Number 3 of 6. One cell's values scatter about the glass's.", "atoms_in_the_cell": {"Al": 32, "Hf": 5, "O": 62, "Sr": 4}, "structure": {"method": "A learned potential's quench, last relaxed in r²SCAN+rVV10 by our DFT code.", "cubic_cell_side_angstrom": 10.658, "positions_angstrom": {"Al": [[6.49, 6.92, 0.55], [3.56, 0.12, 7.6], [5.81, 5.26, 8.13], [6.04, 1.11, 0.74], [5.43, 3.92, 0.29], [5.09, 7.91, 8.11], [4.62, 5.59, 2.38], [2.65, 7.28, 3.8], [1.91, 4.52, 7.98], [5.75, 1.61, 5.96], [3.17, 6.19, 10.12], [3.88, 9.18, 10.38], [1.71, 1.71, 8.82], [4.32, 2.43, 8.94], [10.03, 10.04, 7.89], [7.36, 9.85, 6.91], [8.07, 3.91, 0.49], [6.95, 4.46, 5.79], [9.61, 7.78, 10.2], [6.84, 9.23, 9.97], [0.04, 5.3, 10.37], [1.82, 2.4, 3.39], [0.43, 0.29, 0.0], [0.98, 5.24, 2.57], [3.13, 1.11, 0.57], [0.99, 0.61, 5.91], [6.83, 0.04, 3.7], [4.03, 5.92, 5.88], [8.81, 4.84, 3.58], [10.59, 2.77, 1.01], [9.63, 2.06, 4.11], [4.82, 2.36, 3.02]], "Hf": [[0.56, 5.05, 5.48], [8.95, 10.2, 1.85], [1.26, 8.44, 1.47], [8.55, 6.75, 7.63], [3.54, 10.45, 4.16]], "O": [[5.43, 8.17, 10.35], [7.3, 10.54, 0.36], [5.19, 3.93, 2.42], [5.32, 4.88, 6.4], [7.79, 9.23, 3.17], [2.0, 10.24, 0.66], [4.05, 6.17, 4.06], [4.19, 6.31, 8.68], [4.54, 7.51, 6.4], [1.85, 1.01, 4.45], [10.27, 9.35, 0.22], [4.59, 10.57, 0.57], [10.56, 9.31, 2.7], [7.44, 5.47, 4.46], [4.9, 1.41, 7.52], [3.74, 9.17, 8.55], [9.55, 3.75, 4.78], [0.81, 4.37, 1.1], [0.06, 6.91, 0.66], [10.28, 5.86, 3.53], [5.27, 9.77, 3.69], [9.7, 8.43, 8.52], [6.06, 1.25, 2.51], [0.41, 9.68, 6.49], [4.48, 2.34, 0.15], [5.38, 3.85, 9.06], [2.77, 7.82, 0.04], [1.76, 4.15, 3.83], [2.06, 6.59, 2.31], [9.43, 6.13, 9.37], [3.4, 9.95, 6.02], [6.57, 6.85, 8.31], [0.2, 2.31, 2.78], [2.07, 1.14, 7.17], [0.3, 0.53, 8.91], [9.79, 1.15, 0.84], [6.33, 9.4, 8.28], [9.64, 3.69, 10.29], [1.6, 5.59, 9.38], [7.96, 8.3, 6.31], [1.4, 1.94, 0.04], [5.81, 6.83, 2.14], [2.74, 3.2, 8.66], [2.51, 5.32, 6.55], [6.84, 5.21, 0.18], [7.68, 4.86, 7.37], [7.91, 7.97, 0.09], [8.49, 0.94, 3.36], [3.19, 1.76, 2.38], [0.47, 3.92, 7.2], [2.62, 8.91, 3.17], [3.23, 0.88, 9.3], [7.02, 2.75, 5.79], [4.1, 5.27, 0.64], [8.72, 4.01, 2.08], [8.54, 0.2, 7.69], [6.66, 0.12, 5.57], [6.87, 2.67, 0.31], [4.56, 1.77, 4.66], [1.51, 7.02, 5.04], [10.15, 1.41, 5.63], [10.0, 6.34, 6.34]], "Sr": [[9.0, 2.65, 7.47], [9.88, 8.25, 4.71], [6.26, 7.7, 4.37], [1.96, 7.91, 7.26]]}}, "density": {"method": "The volume that VASP's r²SCAN+rVV10 gave after the learned potential's quench.", "known_error": "It was 4% from the measured density (root mean square) in 45 oxide glasses and dense films.", "g_per_cm3": 4.25}, "thermal_conductivity": {"method": "Calculated by the harmonic theory of Allen and Feldman, in r²SCAN+rVV10 without spin, by our plane-wave PAW DFT code. That relaxed the cell's atoms again at its volume, to 0.003 eV/Å, and found its force constants by perturbation theory, at 500 eV and Γ. They were interpolated to 4×4×4 wavevectors, with the long-ranged forces of the Born charges. A mode's diffusivity sums its couplings to the others by the heat flux, and we gave that sum's delta function a Gaussian's standard deviation of 1.4 meV, which is four spacings of the lower half of the modes. The modes have Bose–Einstein statistics, and the structure is frozen at every temperature. Anharmonicity, the long free paths of sound waves, any electrons' heat and a film's interfaces are left out.", "known_error": "It usually reads low, and it failed its check on films. For about 55 bulk oxide glasses at room temperature, it gave a median 0.8 of the measured value, and 0.65 to 1.1 for eight in ten. About a quarter of those were measured as diffusivities, which we multiplied by our own heat capacities. For 19 oxide and nitride films the median was 0.8 too, but that range was 0.5 to 1.6, and it predicted the changes between one laboratory's films no better than assuming none. In–Zn and In–Ga–Zn oxides read 0.45 to 0.75, and no oxide of Hf or Zr could be checked. Other temperatures are nearly unchecked, and the cold values can be much lower still, as Si₃N₄'s was at 100 K.", "at_300_k_w_per_m_k": 1.07, "along_x_y_and_z_at_300_k_w_per_m_k": [1.07, 1.13, 1.03], "by_temperature_w_per_m_k": {"100 K": 0.429, "150 K": 0.66, "200 K": 0.84, "250 K": 0.975, "300 K": 1.07, "400 K": 1.21, "500 K": 1.28, "600 K": 1.33}}, "dielectric_response": {"method": "Perturbation theory in r²SCAN+rVV10 by our DFT code, on a shifted 2×2×2 mesh, with the ions' part from the harmonic modes at Γ. One soft mode can dominate that part in a cell.", "known_error": "These weren't themselves checked against measurements. In 356 oxide cells both constants were a median 2% above those of a method in VASP, whose static constant erred by about 25% against measured oxides. That one was 1.6 to 1.8 times too high for five of nine films with much La or Zr, and only 0.4 to 0.6 of the four highest measured constants, those of Nb₂O₅, SrTa₂O₆, LaLuO₃ and a bismuth borate.", "electronic_dielectric_constant": 3.01, "static_dielectric_constant": 9.3, "mean_born_charges_e": {"Al": 2.75, "Hf": 4.5, "O": -1.94, "Sr": 2.48}}, "run_times": ["r²SCAN+rVV10 relaxation, perturbation theory with a field and Allen–Feldman sums in our DFT code (103 atoms): 465 s on 16 vCPUs (AMD EPYC)."]}